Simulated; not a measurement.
{"title": "Diffusion of Ge through ZrC, by C vacancies", "series": ["Ge in conducting carbides, on a non-metal's site", "Guests in ZrC, on the C site"], "method": "Plane-wave PAW DFT in our DFT code, in a neutral periodic cell of the ideal crystal, of fixed size, at 0 K, with no zero-point energy or spin–orbit coupling. The learned potential PET-OMat-S 1.0 proposed starting structures, and gives none of the values. r²SCAN relaxed them with quicker settings: a 2×2×2 k-mesh, a smearing of 0.2 eV, coarser grids, larger cores for a host's late metals, and plane waves that fade out around 390 eV. r²SCAN's energies are single points at those structures, on a 5×5×5 mesh (interpolated from a coarser one) with that cutoff at 390 eV and a search for lower electronic and magnetic states, and are extrapolated from a smearing of 0.1 eV to none. PBEsol, RPBE and optB86b-vdW gave single points on the coarse mesh, with spin only where r²SCAN has moments and with those structures stretched to each one's own lattice, and take r²SCAN's correction for the mesh.", "search": "The potential found 10 forms and tried 64 paths between them. r²SCAN then made 11 relaxations, screened the saddles that could matter by single points, and made 4 climbing-image elastic bands, from bent starts. No saddle's vibrations were calculated. The search allows one vacancy, within 6.0 Å of the guest, and at most one host atom on a wrong site, so it leaves out clusters of vacancies. This is diffusion through the perfect lattice, while in a real film grain boundaries are often much faster.", "definitions": "The migration barrier is the highest saddle of the lowest path found on which the guest can travel without end, over the defect's lowest form. The pair has to travel as a whole, so the vacancy must also get round the guest, or leave it and come back. A binding energy is positive where the two attract. The activation energies are the highest saddle over the lone guest on its site, with and without the cost of making the vacancy, and hold at low temperature while few guests are paired. But where a vacancy costs less than the binding energy, most guests on these sites are paired in equilibrium, so the one with equilibrium vacancies counts from the pair, and equals the migration barrier. Clusters aren't allowed for. A guest that prefers another sort of site has to pay that difference too. A removed host atom goes to a reservoir at either of two limits. Each is where the host meets that pure element (hexagonal close-packed Zr; diamond) or, if that comes first, where the other element's vacancies cost nothing. Each method has its own limits, which are named as in r²SCAN. These are outer bounds, which ignore antisites, the host's other compounds and any that the guest would form. A relaxation volume is by how much the defect would swell a free crystal, and directions are on the conventional cell's three axes.", "known_errors": "Against measurements, the main method's activation energies with equilibrium vacancies, taken at a pure element's chemical potential or midway between the two and not at these records' narrower limits, were 51% off on average (2.25 eV, and at worst 101% too high, for Mo in MoSi₂) for 10 cases in TiC, ZrC, NbC, NiAl, MoSi₂, TiSi₂, CoSi₂ and TiN, and 9 were too high. That misses our mark for the values. The other functionals erred alike. The cell's size and the search's limits explain a part. The rest, which wasn't tested, is probably that real samples are off stoichiometry, and diffuse by clusters of defects or along boundaries. So diffusion in a real film may be many decades faster. The barrier wasn't checked apart from the other terms. In tests, a final mesh 1.6 times as dense moved 9 barriers by 0.01 eV on average (0.4% of their size, and 0.03 eV at most), and 21 vacancies' formation energies by 0.03 eV on average (1.4% of their size, and 0.13 eV at most). Cells of twice the size moved 14 barriers by 0.09 eV on average (3.0% of their size, and 0.39 eV at most), and 12 vacancies' formation energies by 0.07 eV on average (2.3% of their size, and 0.29 eV at most). VASP in our DFT code's place moved 7 barriers by 0.01 eV on average (0.3% of their size, and 0.02 eV at most), and 4 vacancies' formation energies by 0.01 eV on average (0.3% of their size, and 0.02 eV at most). The search can miss a lower path or form. Of 53 routes that a test searched again, twice as hard and with other potentials, 4 ended with a saddle or a resting form over 0.1 eV lower, and 2 with one that much higher, by up to 23% of the barrier. Binding energies are less sure in proportion. The denser mesh moved 7 of them by 0.03 eV on average (9% of their size, and 0.06 eV at most), and the larger cells moved 10 by 0.04 eV (10%, and 0.14 eV at most).", "host": {"name": "ZrC", "structure": "rock salt", "space_group": "Fm-3m (225)", "r²SCAN lattice constants, Å": [4.712, 4.712, 4.712], "r²SCAN bulk modulus, GPa": 230, "supercell": "128 sites, at least 13.33 Å from their images", "formation energy, eV per atom": {"r²SCAN": -1.06, "PBEsol": -0.93, "RPBE": -0.92, "optB86b-vdW": -0.99}, "r²SCAN mean Bader charges, e": {"Zr": 2.0, "C": -2.0}, "r²SCAN chemical potentials, in eV from the pure elements'": {"Zr-rich (where C vacancies cost nothing)": {"Zr": -0.98, "C": -1.14}, "C-rich": {"Zr": -2.13, "C": 0.0}}}, "values": {"migration barrier, eV": {"r²SCAN": 3.05, "PBEsol": 2.98, "RPBE": 2.75, "optB86b-vdW": 3.08}, "vacancy's formation energy, eV": {"against pure C": {"r²SCAN": 1.14, "PBEsol": 0.97, "RPBE": 0.88, "optB86b-vdW": 1.19}, "Zr-rich (where C vacancies cost nothing)": {"r²SCAN": 0.0, "PBEsol": 0.0, "RPBE": 0.0, "optB86b-vdW": 0.0}, "C-rich": {"r²SCAN": 1.14, "PBEsol": 0.97, "RPBE": 0.88, "optB86b-vdW": 1.19}}, "activation energy with equilibrium vacancies, eV": {"Zr-rich (where C vacancies cost nothing)": {"r²SCAN": 3.05, "PBEsol": 2.98, "RPBE": 2.75, "optB86b-vdW": 3.08}, "C-rich": {"r²SCAN": 4.07, "PBEsol": 3.82, "RPBE": 3.5, "optB86b-vdW": 4.14}}, "binding energy of the lowest pair, eV": {"r²SCAN": 0.13, "PBEsol": 0.13, "RPBE": 0.12, "optB86b-vdW": 0.13}, "activation energy at a fixed concentration of vacancies, eV": {"r²SCAN": 2.92, "PBEsol": 2.85, "RPBE": 2.62, "optB86b-vdW": 2.96}, "r²SCAN binding energy of a pair 5.77 Å apart, eV": 0.03, "the path's highest hop that moves the guest": {"in which": "the guest moves 1.83 Å", "its top over the lowest pair, eV": {"r²SCAN": 2.98, "PBEsol": 2.93, "RPBE": 2.75, "optB86b-vdW": 3.04}}, "directions": "That barrier is for travel in all three dimensions.", "agreement": "r²SCAN, PBEsol, RPBE and optB86b-vdW put the migration barrier from 2.75 to 3.08 eV, a spread of 11% of r²SCAN's value."}, "rates": {"about": "Each is log₁₀ of a rate in s⁻¹, as ν exp(−E/kT) with that functional's energy. ν is 10 THz, the frequency in a sine-shaped well of the limiting hop's r²SCAN height, length and mass. That leaves out the entropy and the number of equivalent hops, which can add two or more decades, and an error of 0.1 eV is 0.75 decades at 400 °C.", "one pair's passages over the highest saddle": {"100 °C": {"r²SCAN": -28.2, "PBEsol": -27.2, "RPBE": -24.1, "optB86b-vdW": -28.6}, "400 °C": {"r²SCAN": -9.8, "PBEsol": -9.3, "RPBE": -7.6, "optB86b-vdW": -10.1}, "800 °C": {"r²SCAN": -1.3, "PBEsol": -1.0, "RPBE": 0.1, "optB86b-vdW": -1.5}}}, "the lowest form, in r²SCAN": {"form": "The guest is on a site of C, 0.06 Å from its centre. Empty site: C (3.3 Å from the guest).", "guest's nearest atoms' distances, Å": {"Zr": [2.51, 2.51, 2.52, 2.52, 2.55, 2.55]}, "guest's moment, μB": 0.0, "relaxation volume, Å³": 14.4, "atoms around the guest (x y z from it, Å)": "Zr 0.00 2.50 -0.17; Zr 0.00 -0.17 2.50; Zr 2.52 -0.04 -0.04; Zr -2.52 -0.04 -0.04; Zr 0.00 -0.05 -2.55; Zr 0.00 -2.55 -0.04; C 2.37 2.34 -0.04; C -2.37 2.34 -0.04; C -2.37 -0.04 2.34; C 2.37 -0.04 2.34; C 0.00 2.34 -2.39; C 0.00 -2.39 2.34; C -2.38 -0.04 -2.41; C -2.38 -2.42 -0.04; C 2.38 -0.04 -2.42; C 2.38 -2.42 -0.04; C 0.00 -2.41 -2.41"}, "the highest saddle, in r²SCAN": {"on a hop in which": "an atom of C moves 3.34 Å", "that atom's nearest atoms' distances, Å": {"Ge": [1.95], "Zr": [2.13, 2.19, 2.41, 2.41], "C": [2.53]}, "guest's nearest atoms' distances, Å": {"C": [1.95]}, "guest's Bader charge, e": -0.79, "guest's Bader volume, Å³": 17.5, "guest's moment, μB": 0.0, "relaxation volume, Å³": 21.9, "atoms around the guest (x y z from it, Å)": "C 1.01 1.33 1.01; Zr 0.00 -0.25 2.52; Zr 2.52 -0.25 0.00; Zr -0.23 2.52 -0.23; Zr -2.56 -0.09 -0.03; Zr -0.03 -0.09 -2.56; Zr -0.02 -2.60 -0.02; C -2.37 -0.08 2.34; C 2.34 -0.08 -2.37; C -2.43 2.28 -0.04; C -0.04 2.28 -2.43; C -2.40 -0.09 -2.40; C -0.03 -2.46 2.36; C 2.36 -2.46 -0.03; C -2.39 -2.46 -0.03; C -0.03 -2.46 -2.39; C 2.43 -0.21 2.43"}, "path": {"about": "Energies here are r²SCAN's with the quicker settings, over form A, which is the lowest with the final ones. These hops can be repeated without end, and each round advances the guest by 1.67 Å along [1 0 1] on average.", "forms": {"A": {"energy, eV": 0.0, "form": "The guest is on a site of C, 0.06 Å from its centre. Empty site: C (3.3 Å from the guest)."}, "B": {"energy, eV": 2.9, "form": "The guest lies off the sites, 1.89 Å from the nearest. Empty sites: C (1.9 Å from the guest), C (2.0 Å from the guest)."}}, "hops": [{"from": "A", "to": "B", "in which": "the guest moves 1.83 Å", "top, eV": 2.95}, {"from": "B", "to": "A", "in which": "the guest moves 1.83 Å", "top, eV": 2.95}, {"from": "A", "to": "A", "in which": "an atom of C moves 3.34 Å", "top, eV": 3.02}]}, "run_times": ["r²SCAN relaxation of the perfect supercell, in our DFT code (128 atoms): 56 s on 16 vCPUs (AMD EPYC).", "r²SCAN single points at the full cutoff, on the fine mesh with a search for lower electronic states, and on the coarse mesh, in our DFT code, 2 runs (127 to 128 atoms): 650 to 667 s each on 16 vCPUs (AMD EPYC).", "single points in PBEsol, RPBE, optB86b-vdW, in our DFT code, 2 runs (127 to 128 atoms): 83 to 88 s each on 8 vCPUs (AMD EPYC).", "relaxations of a reference crystal or molecule in each functional, in our DFT code, 8 runs (2 to 8 atoms): 4 to 17 s each on 8 vCPUs (AMD EPYC).", "a search for forms and paths with the learned potential PET-OMat-S 1.0, which only proposes structures (127 atoms): 749 s on 8 vCPUs (Intel Xeon).", "a stretch of the search for the lowest path, which is many r²SCAN relaxations and elastic bands, in our DFT code (127 atoms): 123 s on one H100.", "r²SCAN single points at the full cutoff, on the fine mesh with a search for lower electronic states, and on the coarse mesh, in our DFT code, 5 runs (127 to 128 atoms): 27 to 68 s each on one H100.", "single points in PBEsol, RPBE, optB86b-vdW, in our DFT code, 2 runs (127 to 128 atoms): 9 to 53 s each on one H100.", "a search for single sites' forms with the learned potential PET-OMat-S 1.0, which only proposes structures, 2 runs (127 to 128 atoms): 59 to 507 s each on 4 vCPUs (AMD EPYC).", "r²SCAN relaxations of one site, in our DFT code, 2 runs (127 to 128 atoms): 49 to 75 s each on 8 vCPUs (AMD EPYC, Intel Xeon 6975P-C)."]}